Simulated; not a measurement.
{"formula": "Cs3Gd(PO4)2", "space_group": "P2_1", "property": "a calculation that gave no result", "of": {"calculation": "magnetocrystalline anisotropy", "settings": {"functional": "r2SCAN", "self-consistent": true}}, "method": {"name": "magnetocrystalline anisotropy, for the crystal as relaxed in r²SCAN", "program": "dft"}, "notes": ["The remaining notes are on the crystal's structure and ground state.", "The gap in r²SCAN is typically 20 to 30% too narrow, by our tests.", "r²SCAN can choose the wrong magnetic order, or give one to a crystal that really has none."], "caution": "The crystal's structure or ground state is in some doubt; see the notes after the results.", "structure": {"cell": {"a": 10.355, "b": 10.429, "c": 10.615, "beta": 107.8}, "sites": [["Cs", "2a", 0.0102, 0, 0.2942], ["Cs", "2a", 0.0324, 0.3519, 0.1677], ["Cs", "2a", 0.2719, 0.0662, 0.0657], ["Cs", "2a", 0.2849, 0.4807, 0.5211], ["Cs", "2a", 0.3314, 0.599, 0.9571], ["Cs", "2a", 0.4751, 0.9006, 0.7199], ["Gd", "2a", 0.1592, 0.1481, 0.6643], ["Gd", "2a", 0.3421, 0.7921, 0.3339], ["P", "2a", 0.0962, 0.6711, 0.1447], ["P", "2a", 0.1345, 0.7989, 0.5773], ["P", "2a", 0.3617, 0.1392, 0.4243], ["P", "2a", 0.4007, 0.2783, 0.8501], ["O", "2a", 0.0114, 0.2545, 0.499], ["O", "2a", 0.023, 0.154, 0.797], ["O", "2a", 0.0551, 0.6167, 0.0048], ["O", "2a", 0.1213, 0.9361, 0.6301], ["O", "2a", 0.1393, 0.8148, 0.1497], ["O", "2a", 0.1994, 0.7087, 0.6919], ["O", "2a", 0.2182, 0.8048, 0.4793], ["O", "2a", 0.2254, 0.6032, 0.2368], ["O", "2a", 0.2695, 0.3436, 0.76], ["O", "2a", 0.2782, 0.1281, 0.5208], ["O", "2a", 0.2926, 0.2261, 0.3079], ["O", "2a", 0.3672, 0.1317, 0.8341], ["O", "2a", 0.3826, 0.003, 0.3738], ["O", "2a", 0.435, 0.3186, 0.9941], ["O", "2a", 0.4785, 0.8068, 0.2033], ["O", "2a", 0.4957, 0.6923, 0.4991]], "relaxed_in": "r²SCAN", "starting_structure": "a measured one from the Crystallography Open Database"}, "ground_state": {"method": "r²SCAN", "program": "dft", "energy_above_hull_meV_per_atom": 0, "magnetic_order": "ferromagnetic", "kind_of_order_is_decided_in_this_method": false}, "notes_on_the_results": {"notes": ["The anisotropy is not settled, since the spins' response to spin–orbit coupling comes out unstable. An unstable response may be the method's fault, or the calculated collinear order may be no minimum.", "The remaining notes are on the crystal's structure and ground state.", "The magnetic order is undecided, since the lowest states are too close to rank with confidence."]}, "run_times": {"this_calculation": ["r²SCAN single point with force-theorem magnetic anisotropy, stopped by an error, 3 runs (56 atoms, 12 k-points, spin-polarised): 8.8 to 14 min each on 16 vCPUs (AMD EPYC), summing to 34 min."]}}